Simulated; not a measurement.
{"formula": "Rb2B12H12", "space_group": "Fm-3", "property": "surface energy and band edges", "of": {"face": "(1 1 1)", "termination": "3 H, with Rb at 0.73 Å beneath it as cut"}, "method": {"name": "r²SCAN on a slab, with HSE06 for the band edges that are marked so", "program": "dft", "known_error": "In our tests on ten faces, ionisation energies were on average 0.4 eV off in HSE06 and 0.8 in r²SCAN, and up to 1.1 and 1.7 too low (MgO), and seven faces' affinities 0.3 and 0.4 eV off on average, and up to 0.9 and 1.2; the surface energy is untested."}, "notes": ["The cut breaks 11.8 Rb–H (2.98 Å) bonds per nm², for the two new faces together.", "The slab is bare and stoichiometric. A learned potential (PET-OMat) chose its cut and starting positions, from which r²SCAN relaxed it, with its middle held. A reconstruction may have been missed.", "The remaining notes are on the crystal's structure and ground state.", "The gap in r²SCAN is typically 20 to 30% too narrow, by our tests."], "caution": "Some of these results are doubtful; see the notes after them.", "structure": {"cell": {"a": 10.843}, "sites": [["Rb", "8c", 0.25, 0.25, 0.25], ["B", "48h", 0, 0.0816, 0.1326], ["H", "48h", 0, 0.1384, 0.2273]], "relaxed_in": "r²SCAN", "starting_structure": "a calculated one from the Materials Project", "slab": {"atoms": 78, "thickness_A": 18.8, "surface_cell": {"a": 7.67, "b": 7.67, "gamma": 120.0}}}, "values": {"surface_energy_J_per_m2": 0.081, "ionisation_energy_eV": 6.98, "electron_affinity_eV": 0.96, "ionisation_energy_hse06_eV": 7.48, "electron_affinity_hse06_eV": 0.81, "gap_at_face_eV": 6.02, "tensile_surface_stress_averaged_over_directions_N_per_m": 0.1, "outer_atoms_move_out_from_slab_middle_A": {"H": 0.01}}, "ground_state": {"method": "r²SCAN", "program": "dft", "energy_above_hull_meV_per_atom": 0, "magnetic_order": "none"}, "notes_on_the_results": {"notes": ["The face is weakly bound and r²SCAN lacks long-range dispersion forces, so its surface energy may be too low.", "The gap is wider than any in our tests, so the band edges may be off by more than in those."]}, "run_times": {"this_property": ["The learned potential PET-OMat, first guess at the structure, which DFT may not use (26 atoms): 11 s on 4 vCPUs (AMD EPYC).", "The learned potential PET-OMat, screening and relaxations of candidate slabs, 5 runs: from 13 s (at most 128 atoms) to 4.8 min (at most 128 atoms, 4 faces) on 16 vCPUs, summing to 14 min.", "r²SCAN relaxation in a fixed cell, 6 runs (cell with vacuum): from 10 s (78 atoms, 9 k-points, 5 steps) to 90 s (208 atoms, 3 k-points, 6 steps) on 16 vCPUs, summing to 5.0 min.", "r²SCAN single point, 8 runs (cell with vacuum): from 6 s (52 atoms, 9 k-points) to 54 s (208 atoms, 6 k-points) on 16 vCPUs, summing to 3.4 min.", "r²SCAN single point, 4 runs: from 5 s (26 atoms, 36 k-points) to 9 s (52 atoms, 4 k-points, cell with vacuum) on 4 vCPUs (AMD EPYC), summing to 27 s.", "r²SCAN single point with band energies, 3 runs (cell with vacuum): from 12 s (78 atoms, 9 k-points, bands at 8 k-points) to 2.1 min (208 atoms, 6 k-points, bands at 17 k-points) on 16 vCPUs (AMD EPYC), summing to 3.1 min.", "r²SCAN single point with band energies, 2 runs (26 atoms, bands at 1 k-point): 3 s (16 k-points) and 3 s (3×3×3 k-mesh) on 4 vCPUs (AMD EPYC).", "HSE06 single point with band energies (26 atoms, 16 k-points, bands at 2 k-points): 6 s on 16 vCPUs (AMD EPYC).", "HSE06 single point, 3 runs (cell with vacuum): from 28 s (52 atoms, 4 k-points) to 56 s (130 atoms, 2 k-points) on 16 vCPUs, summing to 2.2 min.", "Together these used 7.5 vCPU-hours.", "These runs were for 3 cuts of its faces together."]}}